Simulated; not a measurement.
{"formula": "Rh3PtGe4", "space_group": "Pm", "property": "Bader charges", "method": {"name": "r²SCAN, with Bader's analysis of the density", "program": "our DFT code", "known_error": "In our tests on over 100 crystals, our DFT code's and VASP's mean charges of an element differed by 0.01 e in the median, and by about 0.3 e at most, in perchlorates, where our DFT code's match a calculation with all the electrons."}, "notes": ["Sites are numbered by element in the order of the structure's list, and are given only where an element's atoms differ by 0.05 e or more.", "A Bader charge is not an oxidation state: in a salt it's usually smaller, and in an alloy it also counts how the atoms share the space.", "Our own script averages the atoms' charges, and gives any maximum of the density on a bond between two like atoms of a non-metal or metalloid to those atoms.", "Electrons between the atoms, as in an electride, count as an atom's unless the density has a maximum there.", "The values leave out spin–orbit coupling."], "structure": {"cell": {"a": 5.601, "b": 3.467, "c": 6.354, "beta": 90.26}, "sites": [["Rh", "1a", 0, 0, 0], ["Rh", "1a", 0.4993, 0, 0.9065], ["Rh", "1b", 0.5009, 0.5, 0.5023], ["Pt", "1b", 0.0025, 0.5, 0.4065], ["Ge", "1a", 0.3198, 0, 0.2723], ["Ge", "1a", 0.807, 0, 0.6364], ["Ge", "1b", 0.1966, 0.5, 0.7833], ["Ge", "1b", 0.6887, 0.5, 0.1274]], "relaxed_in": "r²SCAN", "starting_structure": "a calculated one from the Open Quantum Materials Database"}, "values": {"mean_charges_e": {"Rh": -0.41, "Pt": -0.7, "Ge": 0.48}, "charges_of_unlike_sites_e": {"Rh1": -0.4, "Rh2": -0.44, "Rh3": -0.38, "Ge1": 0.47, "Ge2": 0.52, "Ge3": 0.47, "Ge4": 0.46}, "mean_basin_volumes_Å3": {"Rh": 16.5, "Pt": 19.2, "Ge": 13.6}}, "ground_state": {"method": "r²SCAN", "program": "our DFT code", "energy_above_hull_meV_per_atom": 0, "magnetic_order": "none"}, "run_times": {"this_property": ["Our DFT code, r²SCAN single point with Bader charges (8 atoms, 672 k-points): 29 s on 16 vCPUs (AMD EPYC)."]}}